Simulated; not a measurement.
{"formula": "YPd2GeSi", "space_group": "I4mm", "property": "relaxed structure and formation energy", "method": {"name": "r²SCAN", "program": "dft", "known_error": "On alloys and other crystals with few anions or none in our tests, it missed measured formation enthalpies by 0.05 eV per atom and volumes by 1.5% on average. Its competing phases and elements may have used any of our builds. Put on one zero, their energies agreed within 0.13 meV per atom in nine of ten, but about one magnetic run in fifty ended in another state."}, "notes": ["A learned potential took the relaxation's first steps, and DFT finished it. No distortion of lower symmetry was looked for, except any that an order of spins or orbitals brings, so the crystal may be unstable against one.", "The hull is built from a list of measured and predicted phases of these elements, in the same method. Most of those were relaxed by a learned potential and then loosely by DFT, which in a few left the potential's cell as it was.", "In our tests the cohesive energies of 22 transition metals missed by 0.4 eV per atom on average, and a compound carries its elements' errors in proportion.", "The states at the Fermi level are averaged over about 0.1 eV.", "Our list of phases has no other structure of this formula, so none was compared."], "structure": {"cell": {"a": 4.177, "c": 10.056}, "sites": [["Y", "2a", 0, 0, 0], ["Pd", "4b", 0, 0.5, 0.2444], ["Ge", "2a", 0, 0, 0.3863], ["Si", "2a", 0, 0, 0.6222]], "relaxed_in": "r²SCAN", "before_relaxation": {"source": "a calculated one from the Open Quantum Materials Database", "space_group": "I4mm", "cell": {"a": 4.213, "c": 10.109}, "sites": [["Y", "2a", 0, 0, 0], ["Pd", "4b", 0, 0.5, 0.2438], ["Ge", "2a", 0, 0, 0.3858], ["Si", "2a", 0, 0, 0.6216]]}}, "values": {"formation_energy_eV_per_atom": -0.911, "energy_above_hull_meV_per_atom": 0, "cohesive_energy_eV_per_atom": 5.08, "band_gap_eV": 0.0, "states_at_fermi_level_per_eV_per_atom": 0.44, "unenhanced_sommerfeld_coefficient_mJ_per_K2_per_mol_of_atoms": 1.05, "density_g_per_cm3": 7.62, "volume_Å3_per_atom": 17.54, "magnetic_order": "none", "dimensions_of_bonding": 3, "is_polar": true, "nearest_neighbours_Å": {"Ge–Si": 2.37, "Pd–Si": 2.42, "Y–Ge": 3.17}, "neighbours": {"Y": "4 Ge at 3.17 Å, 4 Si at 3.20 Å and 8 Pd (4 at 3.23 and 4 at 3.31 Å) [1 more Si at 3.80 Å]", "Pd": "2 Si at 2.42 Å, 2 Ge at 2.53 Å, 4 Pd at 2.95 Å and 4 Y (2 at 3.23 and 2 at 3.31 Å)", "Ge": "1 Si at 2.37 Å, 4 Pd at 2.53 Å and 4 Y at 3.17 Å", "Si": "1 Ge at 2.37 Å, 4 Pd at 2.42 Å and 4 Y at 3.20 Å [1 more Y at 3.80 Å]"}, "lowest_mixture_of_other_formulas": [{"formula": "YPd2Ge2", "space_group": "I4/mmm", "share_of_atoms": 0.5, "formation_energy_eV_per_atom": -0.837, "structure_is_by_analogy": true}, {"formula": "YPd2Si2", "space_group": "I4/mmm", "share_of_atoms": 0.5, "formation_energy_eV_per_atom": -0.976, "structure_is_from": "the Materials Project"}], "energy_above_that_mixture_meV_per_atom": -4}, "notes_on_the_results": {"notes": ["The formation energy is relative to hcp Y (ferromagnetic in r²SCAN, unlike the real metal; the moments lower that metal by about 40 meV per Y atom), fcc Pd (ferromagnetic in r²SCAN, unlike the real metal; the moments lower that metal by about 10 meV per Pd atom), diamond Ge and diamond Si.", "The relaxed crystal is itself among the listed phases, one built by analogy with a form of CePd₂GeSi.", "No lower state came from starting with parallel spins."]}, "run_times": {"relaxation_and_ground_state": ["The learned potential PET-MAD, first guess at the structure, which DFT may not use (5 atoms): 15 s on 4 vCPUs (Intel Xeon).", "r²SCAN single point, 5 runs (5 atoms): from 5 s (400 k-points, light settings) to 10 s (400 k-points, spin-polarised, light settings) on 4 vCPUs (AMD EPYC), summing to 39 s.", "r²SCAN relaxation (5 atoms, 512 k-points, 5 steps): 10 s on 4 vCPUs (AMD EPYC).", "r²SCAN single point with band energies (5 atoms, 512 k-points, bands at 210 k-points): 19 s on 4 vCPUs (AMD EPYC).", "Together these used 5.5 vCPU-minutes."]}}